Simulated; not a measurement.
{"formula": "Cs2CeY2S6", "space_group": "C2/m", "property": "orbital make-up of the electronic states", "method": {"name": "r²SCAN+rVV10, with Löwdin's projections of the states", "program": "our DFT code", "known_error": "In our tests on 61 crystals, our DFT code and VASP agreed within 0.05 eV on a centre and 1 point on a share nine times in ten, but another choice of orbitals often changes a share by 10 to 60% of itself, and typically moves a centre by 0.1 eV, or by 0.3 for an early metal's d and 0.7 for a metal's p."}, "notes": ["Our DFT code projects the states on free atoms' orbitals, made orthogonal by Löwdin's method, and our own script averages over energy, so counts and shares are approximate.", "A shell's centre is the mean energy of the middle 80% of its filled states, over all its element's atoms, and its marks are the means around their 10% and 90% points. Its count includes its share of the bonds, so a formally empty shell has one too.", "Energies are from the valence-band top, and states are counted down to −12 eV, or −17 for Cs 5p, Ce 5d, Y 4d and S 3p. A shell may have gaps between its marks, so its centre is a mean and needn't be a level. Weight in a distant band can pull a mark far out, and the centre too.", "The shares of the highest filled and the lowest empty state are means over any states that are degenerate with them. Those within 0.3 eV can differ, since a flatter band nearby can outweigh that state.", "The rest of the states lies in shells that aren't named, such as most elements' outer s, or in no orbital, as between the atoms. Most metals' empty p shells aren't projected on, so their neighbours' counts and shares take in part of that weight.", "The empty d shell of Cs isn't projected on, so the other atoms' shares take in part of that weight.", "The d shells of Ce and Y are wide enough to take in part of the neighbours' states, so their weight in the filled states can be too high.", "These states are calculated without spin–orbit coupling, which would split Ce 4f and Cs 5p.", "The remaining notes are on the crystal's structure and ground state.", "r²SCAN leaves the 4f electron of trivalent Ce at the Fermi level, which can make an insulator a metal. A partly filled 4f shell has several states in r²SCAN, and a calculation can end in one that is up to 0.1 eV per atom above the lowest.", "The gap in r²SCAN+rVV10 is typically 20 to 30% too narrow, by our tests."], "caution": "The crystal's structure or ground state is in some doubt; see the notes after the results.", "values": {"filled_shells": {"Cs 5p": {"electrons_per_atom": 6.0, "centre_eV": -7.47, "lower_mark_eV": -7.9, "upper_mark_eV": -7.2}, "Ce 5d": {"electrons_per_atom": 2.1, "centre_eV": null, "lower_mark_eV": null, "upper_mark_eV": -1.0}, "Ce 4f": {"electrons_per_atom": 1.0, "centre_eV": -0.45, "lower_mark_eV": -1.4, "upper_mark_eV": -0.1}, "Y 4d": {"electrons_per_atom": 1.7, "centre_eV": null, "lower_mark_eV": null, "upper_mark_eV": -0.8}, "S 3p": {"electrons_per_atom": 4.8, "centre_eV": -1.16, "lower_mark_eV": -2.2, "upper_mark_eV": -0.3}}, "shares_within_0.3_eV_of_the_valence_band_top_percent": {"S 3p": 86, "Ce 4f": 9, "Y 4d": 1, "Ce 5d": 1, "the rest": 3}, "shares_within_0.3_eV_of_the_conduction_band_bottom_percent": {"Ce 4f": 96, "S 3p": 2, "Y 4d": 1, "the rest": 1}, "shares_of_the_highest_filled_state_percent": {"S 3p": 80, "Ce 4f": 18, "the rest": 1}, "shares_of_the_lowest_empty_state_percent": {"Ce 4f": 99, "Y 4d": 1}}, "structure": {"cell": {"a": 6.973, "b": 12.089, "c": 8.49, "beta": 106.09}, "sites": [["Cs", "4g", 0, 0.1679, 0], ["Ce", "2c", 0, 0, 0.5], ["Y", "4h", 0, 0.3336, 0.5], ["S", "4i", 0.2704, 0, 0.3211], ["S", "8j", 0.2254, 0.1661, 0.6788]], "relaxed_in": "r²SCAN+rVV10", "starting_structure": "a calculated one from the Alexandria database"}, "ground_state": {"method": "r²SCAN+rVV10", "program": "our DFT code", "energy_above_hull_meV_per_atom": 17, "magnetic_order": "none"}, "notes_on_the_results": {"notes": ["Part of Ce 5d lies far down, among the s bands, which pull its lower mark down to −11.0 eV, and can pull its centre too, which comes out at −2.89 eV, so neither is given as a value.", "Part of Y 4d lies far down, among the s bands, which pull its lower mark down to −10.8 eV, and can pull its centre too, which comes out at −2.51 eV, so neither is given as a value.", "The highest energy at which Cs 5p holds most of the states is −7.12 eV, and the next band begins 4.35 eV above that.", "The remaining notes are on the crystal's structure and ground state.", "Its Ce comes out tetravalent, with no moment, which is doubtful in a compound without N, O, F or Cl: in our tests Ce was trivalent in all 30 such compounds that had a gap and a measured structure, though most of their formulas ask for that. So the real crystal, if it exists, may have moments on Ce, and then a narrower gap or none, whatever the method's usual error."]}, "run_times": {"this_property": ["Our DFT code, r²SCAN+rVV10 single point with density of states (11 atoms, 75 k-points, 700-point k-mesh for the density of states): 63 s on 16 vCPUs (Intel Xeon)."]}}